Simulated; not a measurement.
{"formula": "Tl2DyBiS4", "space_group": "P2/m", "property": "band gap", "method": {"name": "HSE06, without phonons or spin–orbit coupling", "program": "Our DFT code (and our DFT code for the ground state's spin–orbit coupling)", "known_error": "We have no test on a narrow gap among heavy atoms with 4f electrons in the core, and in our tests on 56 compounds of Tl, Pb or Bi, HSE06 without spin–orbit coupling missed the measured gap by 0.5 eV on average, and was usually too wide."}, "notes": ["Real 4f levels can lie within the gap, and absorb light below it.", "Coordinates of k are in the reciprocal axes of the conventional cell.", "The remaining notes are on the crystal's structure and ground state.", "Dy is calculated as trivalent, with its 4f electrons held in the core, so their moment and levels are left out. Its PAW file is pslibrary's, regenerated with an added f projector that was set by agreement with VASP.", "The ground state's two gaps alone don't show whether spin–orbit coupling has inverted the bands."], "caution": "Some of these results are doubtful; see the notes after them.", "values": {"band_gap_eV": 1.29, "gap_type": "indirect", "valence_top_at": "zone-boundary point k = (0, 0, 0.5)", "conduction_bottom_at": "zone-boundary point k = (0.5, 0.5, −0.5)", "least_direct_gap_eV": 1.74, "least_direct_gap_at": "Γ", "band_gap_with_spin_orbit_eV": null}, "structure": {"cell": {"a": 7.027, "b": 4.032, "c": 7.758, "beta": 107.37}, "sites": [["Tl", "1a", 0, 0, 0], ["Tl", "1e", 0.5, 0.5, 0], ["Dy", "1f", 0, 0.5, 0.5], ["Bi", "1g", 0.5, 0, 0.5], ["S", "2m", 0.227, 0, 0.7025], ["S", "2n", 0.2561, 0.5, 0.2922]], "relaxed_in": "r²SCAN+rVV10", "starting_structure": "a calculated one from the Alexandria database"}, "ground_state": {"method": "r²SCAN+rVV10", "program": "Our DFT code, and our DFT code for spin–orbit coupling", "energy_above_hull_meV_per_atom": 0, "band_gap_eV": 0.98, "band_gap_with_spin_orbit_eV": 0.52, "magnetic_order_without_4f_moments": "none"}, "notes_on_the_results": {"notes": ["The gap with spin–orbit coupling isn't calculated in HSE06, since the build that ran it can't add the coupling with 4f electrons in the core. The change that the coupling makes in the ground state's gap can't stand in for HSE06's, since that gap is closed or may be inverted.", "Spin–orbit coupling, which is left out, may narrow this gap, or close or invert one so narrow.", "The remaining notes are on the crystal's structure and ground state.", "The earlier builds can't add it with PAW files that hold 4f electrons in the core. The two runs' gaps are 0.52 eV with the coupling and 0.96 eV without it. The gap with the coupling is given as it stands, so its difference from the ground state's own gap includes the change of PAW data."]}, "run_times": {"this_property": ["Our DFT code, HSE06 single point with band energies (8 atoms, 72 k-points, bands at 3 k-points): 1.7 min on 16 vCPUs (Intel Xeon)."]}}